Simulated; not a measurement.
{"formula": "Pd8SbAs2", "space_group": "C2/m", "property": "Mössbauer parameters", "of": {"nucleus": "121Sb"}, "method": {"name": "r²SCAN", "program": "dft", "known_error": "In our tests its isomer shifts missed 16 measured ones by 0.5 mm/s on average, and its quadrupole couplings missed 83 measured ones of various elements, three of them Sb's, by 10% in the median."}, "notes": ["The parameters are for atoms at rest. Velocities are for the γ ray of 37.13 keV. The coupling is eQVzz, for the ground level's tabulated quadrupole moment Q of −543 mb (Stone, IAEA, INDC(NDS)-0833, 2021).", "The isomer shift is against InSb, from the density at the nucleus by a straight line that is fitted to the measured shifts of 16 sites. In our tests that line put InSb itself at +0.47 mm/s, and not at zero. How well it ranks similar crystals hasn't been tested.", "Spin–orbit coupling is left out, which can move the gradients at and beside Sb. In our tests it moved some heavy elements' by next to nothing, and Bi's in Bi₂Se₃ by over half."], "structure": {"cell": {"a": 14.671, "b": 4.069, "c": 6.34, "beta": 112.63}, "sites": [["Pd", "4i", 0.0928, 0, 0.466], ["Pd", "4i", 0.1758, 0, 0.9544], ["Pd", "4i", 0.3118, 0, 0.7038], ["Pd", "4i", 0.4662, 0, 0.2345], ["Sb", "2a", 0, 0, 0], ["As", "4i", 0.3158, 0, 0.3196]], "relaxed_in": "r²SCAN", "starting_structure": "a calculated one from the Alexandria database"}, "values": {"sites": {"Sb": {"isomer_shift_mm_per_s": 1.61, "quadrupole_coupling_mm_per_s": 4.47, "Vzz_1e21_V_per_m2": -10.2, "asymmetry": 0.74, "Vzz_axis": "at 50° to its shortest bond (to Pd)"}}}, "ground_state": {"method": "r²SCAN", "program": "dft", "energy_above_hull_meV_per_atom": 11, "magnetic_order": "none"}, "notes_on_the_results": {"notes": ["By Löwdin's projections, Sb's valence shell holds 1.55 s and 3.33 p electrons, of which the p orbital along the axis of Vzz holds 1.15 electrons, and the two across it 1.09 each on average. These counts move charge from anions to cations, so they compare only between sites with like neighbours, and to about 0.03 electron. In our tests an imbalance of under 0.2 electron followed the gradient poorly. In a few test crystals an s electron was worth about −19 mm/s of shift, and a p electron +1."]}, "run_times": {"this_property": ["r²SCAN single point with electric field gradients, 2 runs (11 atoms): 17 s (512 k-points) and 23 s (1,080 k-points) on 16 vCPUs (AMD EPYC).", "r²SCAN single point (11 atoms, 512 k-points): 22 s on 16 vCPUs (AMD EPYC).", "Together these used 17 vCPU-minutes."]}}